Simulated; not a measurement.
{"formula": "Rb2O", "space_group": "Fm-3m", "property": "surface energy and band edges", "of": {"face": "(3 3 1)", "termination": "Rb, with O at 0.38 Å beneath it as cut"}, "method": {"name": "r²SCAN+rVV10 on a slab, with HSE06 for the band edges that are marked so", "program": "dft", "known_error": "In our tests on ten faces, ionisation energies were on average 0.4 eV off in HSE06 and 0.8 in r²SCAN, and up to 1.1 and 1.7 too low (MgO), and seven faces' affinities 0.3 and 0.4 eV off on average, and up to 0.9 and 1.2; the surface energy is untested."}, "notes": ["The band edges are the crystal's own, and leave out the face's states in the gap.", "The cut breaks 12.3 Rb–O (2.90 Å) bonds per nm², for the two new faces together.", "The slab is bare and stoichiometric. A learned potential (PET-OMat) chose its cut and starting positions, from which r²SCAN+rVV10 relaxed it, with its middle held. A reconstruction may have been missed.", "The remaining notes are on the crystal's structure and ground state.", "The gap in r²SCAN+rVV10 is typically 20 to 30% too narrow, by our tests."], "caution": "Some of these results are doubtful; see the notes after them.", "values": {"surface_energy_J_per_m2": 0.35, "ionisation_energy_eV": 2.1, "electron_affinity_eV": 0.3, "ionisation_energy_hse06_eV": 2.57, "electron_affinity_hse06_eV": -0.21, "gap_at_face_eV": 0.97, "empty_surface_states_below_conduction_bottom_eV": 0.82, "tensile_surface_stress_averaged_over_directions_N_per_m": 0.7, "outer_atoms_move_out_from_slab_middle_A": {"Rb": 0.04}}, "structure": {"cell": {"a": 6.691}, "sites": [["Rb", "8c", 0.25, 0.25, 0.25], ["O", "4a", 0, 0, 0]], "relaxed_in": "r²SCAN+rVV10", "starting_structure": "a measured one from the Crystallography Open Database", "slab": {"atoms": 42, "thickness_A": 21.5, "surface_cell": {"a": 4.73, "b": 10.58, "gamma": 77.1}}}, "ground_state": {"method": "r²SCAN+rVV10", "program": "dft", "energy_above_hull_meV_per_atom": 0, "magnetic_order": "none"}, "notes_on_the_results": {"notes": ["The lowest of the face's empty states lies only 1.13 eV under the vacuum level, and so may reach well outside the face."]}, "run_times": {"this_property": ["The learned potential PET-OMat, first guess at the structure, which DFT may not use (3 atoms): 7 s on 4 vCPUs (Intel Xeon).", "The learned potential PET-OMat, screening and relaxations of candidate slabs, 3 runs (at most 128 atoms): from 46 s (1 face) to 3.1 min (8 faces) on 16 vCPUs (AMD EPYC), summing to 4.8 min.", "r²SCAN+rVV10 relaxation in a fixed cell, 2 runs (cell with vacuum, 5 steps): 8 s (12 atoms, 16 k-points) and 2.7 min (42 atoms, 8 k-points) on 4 vCPUs (Intel Xeon).", "r²SCAN+rVV10 relaxation in a fixed cell, 6 runs (cell with vacuum): from 9 s (18 atoms, 25 k-points, 2 steps) to 63 s (42 atoms, 15 k-points, 5 steps) on 16 vCPUs, summing to 3.5 min.", "r²SCAN+rVV10 single point, 11 runs: from 5 s (3 atoms, 165 k-points) to 2.1 min (42 atoms, 18 k-points, cell with vacuum) on 4 vCPUs, summing to 4.7 min.", "r²SCAN+rVV10 single point, 5 runs (cell with vacuum): from 11 s (30 atoms, 8 k-points) to 47 s (60 atoms, 18 k-points) on 16 vCPUs, summing to 2.4 min.", "r²SCAN+rVV10 single point with band energies, 4 runs (cell with vacuum): from 12 s (18 atoms, 36 k-points, bands at 12 k-points) to 68 s (60 atoms, 18 k-points, bands at 18 k-points) on 16 vCPUs (Intel Xeon), summing to 2.6 min.", "r²SCAN+rVV10 single point with band energies (3 atoms, 5×5×5 k-mesh, bands at 1 k-point): 4 s on 4 vCPUs (Intel Xeon).", "HSE06 single point with band energies (3 atoms, 5×5×5 k-mesh, bands at 2 k-points): 5 s on 16 vCPUs (Intel Xeon).", "HSE06 single point, 4 runs (cell with vacuum): from 11 s (12 atoms, 16 k-points) to 3.1 min (42 atoms, 8 k-points) on 16 vCPUs (Intel Xeon), summing to 6.0 min.", "Together these used 5.7 vCPU-hours.", "These runs were for 4 cuts of its faces together."]}}